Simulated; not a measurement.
{"series": "Core levels after a step on hydroxylated monoclinic ZrO₂(-111), with 4.5 bridging OH per nm²: TiL₄ binds at O–H and loses L as HL", "what_changes": "the ligand L", "about": "These values are gathered from the members' own records, and the series may have further members that aren't given here. A pair of members is compared in the methods that have both. The methods disagree on it if two put it in opposite orders, each by more than any stated margin, and it's otherwise too close to tell if one is within that margin. Signs are counted likewise. A percentage is null where the mean size is within the margin. Agreement between methods doesn't show that they're right.", "quantities": [{"quantity": "Ti 2p3/2 binding energy from the clean face's vacuum level, in eV", "methods_and_checks": ["Plane-wave PAW DFT in VASP 6.6.1, as the difference of total energies with and without a core hole, corrected on a surface for the hole's periodic images. Each functional takes the same structure, which r²SCAN+rVV10 in our DFT code relaxed, mostly from a learned potential's proposal. Each element's binding energies are tied to one measured line, so the functionals' agreement on their size shows little, and it's their changes between members that test them. The runs have a frozen core, and on our test molecules r²SCAN's 2p shifts of Al, Si, P and S were on average 6 to 7% larger than all-electron PySCF's, by up to 0.6 eV, and some metals' were off by as large a share or more. A small shift whose initial- and final-state parts nearly cancel can be off by a larger one. A member with unlike atoms of an element gives the sort that its note names. Unless the quantity names an element, that atom can be of another element from one member to the next, as the one that binds comes first. Outside metals each face has its own zero, its vacuum level, so a change of binding energy between faces includes that of their potentials, and spectra wouldn't show it as it stands. Members can differ in their site and coverage, and their own records have the known errors."], "members": [{"member": "Cl", "note": "2p3/2 of Ti in Cl3Ti, bonded to 3 Cl, and to 2 O of the surface; its own record has a doubt; its sort is unchecked against measurements. Its energy was slow to settle, probably as electrons drifted into a level that the hole pulls down, so every functional's value may include some or all of that transfer.", "r²SCAN": 462.1, "HSE06": 462.19, "PBEsol": 461.74}, {"member": "NMe₂", "note": "2p3/2 of Ti in C6H18N3Ti, bonded to 3 N, and to 2 O of the surface; its sort is unchecked against measurements", "r²SCAN": 460.8, "HSE06": 460.8, "PBEsol": 460.55}], "agreement": {"margin": 0.1, "all methods": {"on_each_member's_sign": {"agree": 2, "disagree": 0}, "on_each_pair's_order": {"agree": 1, "disagree": 0}}, "HSE06 against r²SCAN": {"on_each_member's_sign": {"agree": 2, "disagree": 0}, "on_each_pair's_order": {"agree": 1, "disagree": 0}, "mean_difference": 0.045, "mean_absolute_difference_as_percent_of_the_mean_size": 0.0, "mean_absolute_difference_in_changes_between_members_as_percent_of_their_mean_size": 6.9}, "PBEsol against r²SCAN": {"on_each_member's_sign": {"agree": 2, "disagree": 0}, "on_each_pair's_order": {"agree": 1, "disagree": 0}, "mean_difference": -0.305, "mean_absolute_difference_as_percent_of_the_mean_size": 0.1, "mean_absolute_difference_in_changes_between_members_as_percent_of_their_mean_size": 8.5}}}, {"quantity": "shift from the substrate's own line, of a surface atom that the species has changed, in eV", "methods_and_checks": ["Plane-wave PAW DFT in VASP 6.6.1, as the difference of total energies with and without a core hole, corrected on a surface for the hole's periodic images. Each functional takes the same structure, which r²SCAN+rVV10 in our DFT code relaxed, mostly from a learned potential's proposal. Each element's binding energies are tied to one measured line, so the functionals' agreement on their size shows little, and it's their changes between members that test them. The runs have a frozen core, and on our test molecules r²SCAN's 2p shifts of Al, Si, P and S were on average 6 to 7% larger than all-electron PySCF's, by up to 0.6 eV, and some metals' were off by as large a share or more. A small shift whose initial- and final-state parts nearly cancel can be off by a larger one. A member with unlike atoms of an element gives the sort that its note names. Unless the quantity names an element, that atom can be of another element from one member to the next, as the one that binds comes first. Outside metals each face has its own zero, its vacuum level, so a change of binding energy between faces includes that of their potentials, and spectra wouldn't show it as it stands. Members can differ in their site and coverage, and their own records have the known errors."], "members": [{"member": "Cl", "note": "3d5/2 of surface Zr bonded to 6 O, and to Cl of the species; its sort is unchecked against measurements", "r²SCAN": 0.06, "HSE06": 0.06, "PBEsol": 0.05}, {"member": "NMe₂", "note": "3d5/2 of surface Zr bonded to 6 O, and to N of the species; its sort is unchecked against measurements", "r²SCAN": -0.11, "HSE06": -0.1, "PBEsol": -0.11}], "agreement": {"margin": 0.1, "all methods": {"on_each_member's_sign": {"agree": 0, "disagree": 0, "too_close_to_tell": 2}, "on_each_pair's_order": {"agree": 1, "disagree": 0}}, "HSE06 against r²SCAN": {"on_each_member's_sign": {"agree": 0, "disagree": 0, "too_close_to_tell": 2}, "on_each_pair's_order": {"agree": 1, "disagree": 0}, "mean_difference": 0.005, "mean_absolute_difference_as_percent_of_the_mean_size": null, "mean_absolute_difference_in_changes_between_members_as_percent_of_their_mean_size": 5.9}, "PBEsol against r²SCAN": {"on_each_member's_sign": {"agree": 1, "disagree": 0, "too_close_to_tell": 1}, "on_each_pair's_order": {"agree": 1, "disagree": 0}, "mean_difference": -0.005, "mean_absolute_difference_as_percent_of_the_mean_size": null, "mean_absolute_difference_in_changes_between_members_as_percent_of_their_mean_size": 5.9}}}]}